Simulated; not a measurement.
{"formula": "CsYMgSe3", "space_group": "Cmcm", "property": "band gap", "method": {"name": "HSE06, without phonons or spin–orbit coupling, but for the values that name the coupling", "program": "dft", "known_error": "In our tests on 150 semiconductors to which it gave 1 to 4 eV, HSE06 missed the measured gap by 0.3 eV on average, and was up to about 1 eV too narrow in ionic ones."}, "notes": ["The change that spin–orbit coupling makes to the gap is from HSE06 made self-consistent with it.", "In our tests on 16 gaps under 4 eV, HSE06 with the coupling was 0.2 eV narrower than measured on average, and it can be 1 eV narrower in an ionic crystal.", "Coordinates of k are in the reciprocal axes of the conventional cell."], "values": {"band_gap_eV": 3.31, "gap_type": "indirect", "valence_top_at": "Γ", "conduction_bottom_at": "zone-boundary point k = (0, 1, 0)", "least_direct_gap_eV": 3.39, "least_direct_gap_at": "zone-boundary point k = (0, 1, 0)", "band_gap_with_spin_orbit_eV": 3.19, "least_direct_gap_with_spin_orbit_eV": 3.29}, "structure": {"cell": {"a": 4.232, "b": 15.783, "c": 11.122}, "sites": [["Cs", "4c", 0, 0.2607, 0.25], ["Y", "4a", 0, 0, 0], ["Mg", "4c", 0, 0.5409, 0.25], ["Se", "4c", 0, 0.9468, 0.25], ["Se", "8f", 0, 0.381, 0.5522]], "relaxed_in": "r²SCAN+rVV10", "starting_structure": "a calculated one from the Alexandria database"}, "ground_state": {"method": "r²SCAN+rVV10", "program": "dft", "energy_above_hull_meV_per_atom": 12, "band_gap_eV": 2.81, "magnetic_order": "none"}, "run_times": {"this_property": ["HSE06 single point with band energies, 2 runs (12 atoms): 12 s (12 k-points, bands at 4 k-points) and 18 s (24 k-points, bands at 3 k-points) on 16 vCPUs (AMD EPYC).", "r²SCAN+SOC single point with band energies (12 atoms, 20 k-points, with a search for the band edges over many further k-points): 12 s on 16 vCPUs (AMD EPYC).", "HSE06+SOC single point (12 atoms, 12 k-points): 44 s on 16 vCPUs (AMD EPYC).", "r²SCAN single point, 2 runs (12 atoms): 8 s (24 k-points) and 15 s (120 k-points) on 4 vCPUs (AMD EPYC).", "r²SCAN single point with band energies (12 atoms, 24 k-points, bands at 49 k-points): 6 s on 16 vCPUs (AMD EPYC).", "r²SCAN single point with band energies (12 atoms, 24 k-points, bands at 14 k-points): 10 s on 4 vCPUs (AMD EPYC).", "Together these used 27 vCPU-minutes."]}}